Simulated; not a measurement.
{"material": "Au(111) on CoSi₂(110) (fluorite structure)", "family": "metal films on silicides and a germanide", "design": {"metal": "Au(111)", "substrate": "CoSi2(110)"}, "interface": "Au(111) on CoSi₂(110) (fluorite structure)", "metal_structure": "fcc", "model": "A clean film on a clean face, at 0 K. It is strained to a common cell with at least six of its atoms to a layer, and never to a smaller one or a multiple of that, even where the two lattices match, so it usually meets the face at many different sites. The work of adhesion is the work to part them, or twice the metal's surface energy if that is less. The contact angle follows from it by the Young–Dupré equation.", "method": "r²SCAN+rVV10 with PAW at 450 eV, in the DFT code. The learned potential PET-MAD searched for the face's reconstruction and the film's placing, and DFT relaxed the lowest that it found, with the ceramic's lower half held and the film's outer layers rigid. There is no dipole correction. Each material's crystal and surface energy, and an insulator's band edges, were calculated once beforehand, and aren't among this design's timed runs.", "check_against_measurements": {"summary": "No measurement of wetting was found for these crystals, so the values are unchecked. On insulating oxides and halides, the same method's changes were 0.73 J/m² off, against 0.84 for predicting none.", "properties": {}}, "work_of_adhesion_J_per_m2": 2.45, "work_to_part_J_per_m2": 2.65, "work_to_part_before_sides_relax_J_per_m2": 2.79, "work_to_part_by_PET_MAD_J_per_m2": 1.86, "given_back_as_sides_relax_J_per_m2": {"film": 0.11, "ceramic": 0.03}, "contact_angle_degrees": 0, "metal_surface_energy_J_per_m2": 1.22, "ceramic_surface_energy_mean_of_both_faces_J_per_m2": 2.19, "first_layer_above_highest_ceramic_atom_angstrom": 2.12, "first_layer_to_nearest_ceramic_atom": {"Au–Si": {"least_angstrom": 2.42, "mean_angstrom": 2.59, "film_atoms": 11, "film_atoms_near_the_least": 9, "near_means_within_angstrom": 0.35}, "Au–Co": {"least_angstrom": 2.56, "mean_angstrom": 2.85, "film_atoms": 11, "film_atoms_near_the_least": 7, "near_means_within_angstrom": 0.35}}, "in_the_top_angstrom_of_a_cell_of_the_bare_face": "1 Co and 2 Si", "area_angstrom2": 79.7, "film_principal_strains": [0.0301, -0.034], "angle_as_laid_between_film_shortest_in_plane_bond_and_face_shortest_repeat_degrees": 19.5, "k_mesh": [4, 3, 1], "crystals": ["CoSi₂ is indexed in Fm-3m, with a = 5.308 Å, as DFT relaxed it. It started from the Crystallography Open Database's entry 1008148, which PET-MAD relaxed first."], "structure_relaxed_by_PET_MAD": {"cell_angstrom": [[7.506, 0.0, 0.0], [0.0, 10.615, 0.0], [0.0, 0.0, 28.004]], "elements": ["Si", "Si", "Si", "Si", "Si", "Si", "Si", "Si", "Co", "Co", "Co", "Co", "Si", "Si", "Si", "Si", "Si", "Si", "Si", "Si", "Co", "Co", "Co", "Co", "Si", "Si", "Si", "Si", "Si", "Si", "Si", "Si", "Co", "Co", "Co", "Co", "Si", "Si", "Si", "Si", "Si", "Si", "Si", "Si", "Co", "Co", "Co", "Co", "Si", "Si", "Si", "Si", "Si", "Si", "Si", "Si", "Co", "Co", "Co", "Co", "Au", "Au", "Au", "Au", "Au", "Au", "Au", "Au", "Au", "Au", "Au", "Au", "Au", "Au", "Au", "Au", "Au", "Au", "Au", "Au", "Au", "Au", "Au", "Au", "Au", "Au", "Au", "Au", "Au", "Au", "Au", "Au", "Au", "Au", "Au", "Au", "Au", "Au", "Au", "Au", "Au", "Au", "Au", "Au"], "positions_angstrom": [[1.883, 3.995, 5.572], [1.883, 9.302, 5.572], [5.636, 3.995, 5.572], [5.636, 9.302, 5.572], [1.883, 1.321, 5.571], [1.883, 6.629, 5.571], [5.636, 1.321, 5.571], [5.636, 6.629, 5.571], [0.007, 0.004, 5.5], [0.007, 5.311, 5.5], [3.76, 0.004, 5.5], [3.76, 5.311, 5.5], [0.004, 1.316, 7.375], [0.004, 6.624, 7.375], [3.757, 1.316, 7.375], [3.757, 6.624, 7.375], [0.004, 3.996, 7.374], [0.004, 9.303, 7.374], [3.757, 3.996, 7.374], [3.757, 9.303, 7.374], [1.88, 2.656, 7.408], [1.88, 7.964, 7.408], [5.634, 2.656, 7.408], [5.634, 7.964, 7.408], [1.877, 3.981, 9.267], [1.877, 9.288, 9.267], [5.63, 3.981, 9.267], [5.63, 9.288, 9.267], [1.877, 1.327, 9.267], [1.877, 6.635, 9.267], [5.63, 1.327, 9.267], [5.63, 6.635, 9.267], [0.0, 0.0, 9.267], [0.0, 5.308, 9.267], [3.753, 0.0, 9.267], [3.753, 5.308, 9.267], [0.01, 1.29, 11.171], [0.004, 6.644, 11.141], [3.732, 1.302, 11.178], [3.766, 6.615, 11.144], [-0.007, 4.0, 11.155], [0.029, 9.305, 11.17], [3.75, 3.964, 11.146], [3.747, 9.314, 11.149], [1.849, 2.668, 11.159], [1.899, 7.945, 11.145], [5.629, 2.605, 11.184], [5.636, 8.001, 11.166], [1.841, 4.029, 12.981], [1.897, 9.215, 12.98], [5.664, 4.017, 12.886], [5.631, 9.338, 12.973], [1.878, 1.359, 12.97], [1.908, 6.577, 12.942], [5.65, 1.266, 13.005], [5.593, 6.605, 12.881], [0.069, -0.019, 13.094], [-0.027, 5.36, 13.017], [3.704, -0.021, 13.069], [3.771, 5.265, 13.007], [2.544, 2.796, 15.034], [7.255, 1.853, 14.998], [4.593, 0.928, 15.353], [3.249, 5.793, 15.482], [0.525, 4.629, 15.427], [5.213, 3.809, 15.262], [3.968, 8.504, 14.784], [1.204, 7.617, 15.065], [6.056, 6.635, 15.274], [1.878, 10.506, 15.269], [6.627, 9.484, 15.316], [4.146, 2.483, 17.689], [1.432, 1.513, 17.634], [6.215, 0.543, 17.716], [4.877, 5.376, 17.761], [2.109, 4.384, 17.754], [6.874, 3.378, 17.688], [5.519, 8.272, 17.655], [2.811, 7.358, 17.727], [7.604, 6.367, 17.7], [3.48, 10.192, 17.653], [0.758, 9.237, 17.664], [5.789, 2.15, 20.137], [3.06, 1.185, 20.137], [0.33, 0.22, 20.137], [6.471, 5.045, 20.137], [3.742, 4.08, 20.137], [1.012, 3.115, 20.137], [7.154, 7.94, 20.137], [4.424, 6.975, 20.137], [1.695, 6.01, 20.137], [5.107, 9.87, 20.137], [2.377, 8.905, 20.137], [2.605, 2.794, 22.504], [7.381, 1.828, 22.504], [4.652, 0.863, 22.504], [3.287, 5.689, 22.504], [0.557, 4.724, 22.504], [5.334, 3.758, 22.504], [3.969, 8.584, 22.504], [1.24, 7.619, 22.504], [6.016, 6.654, 22.504], [1.922, 10.514, 22.504], [6.699, 9.549, 22.504]]}, "structure_relaxed_by_DFT": {"cell_angstrom": [[7.506, 0.0, 0.0], [0.0, 10.615, 0.0], [0.0, 0.0, 28.004]], "elements": ["Si", "Si", "Si", "Si", "Si", "Si", "Si", "Si", "Co", "Co", "Co", "Co", "Si", "Si", "Si", "Si", "Si", "Si", "Si", "Si", "Co", "Co", "Co", "Co", "Si", "Si", "Si", "Si", "Si", "Si", "Si", "Si", "Co", "Co", "Co", "Co", "Si", "Si", "Si", "Si", "Si", "Si", "Si", "Si", "Co", "Co", "Co", "Co", "Si", "Si", "Si", "Si", "Si", "Si", "Si", "Si", "Co", "Co", "Co", "Co", "Au", "Au", "Au", "Au", "Au", "Au", "Au", "Au", "Au", "Au", "Au", "Au", "Au", "Au", "Au", "Au", "Au", "Au", "Au", "Au", "Au", "Au", "Au", "Au", "Au", "Au", "Au", "Au", "Au", "Au", "Au", "Au", "Au", "Au", "Au", "Au", "Au", "Au", "Au", "Au", "Au", "Au", "Au", "Au"], "positions_angstrom": [[1.883, 3.995, 5.572], [1.883, 9.302, 5.572], [5.636, 3.995, 5.572], [5.636, 9.302, 5.572], [1.883, 1.321, 5.571], [1.883, 6.629, 5.571], [5.636, 1.321, 5.571], [5.636, 6.629, 5.571], [0.007, 0.004, 5.5], [0.007, 5.311, 5.5], [3.76, 0.004, 5.5], [3.76, 5.311, 5.5], [0.004, 1.316, 7.375], [0.004, 6.624, 7.375], [3.757, 1.316, 7.375], [3.757, 6.624, 7.375], [0.004, 3.996, 7.374], [0.004, 9.303, 7.374], [3.757, 3.996, 7.374], [3.757, 9.303, 7.374], [1.88, 2.656, 7.408], [1.88, 7.964, 7.408], [5.634, 2.656, 7.408], [5.634, 7.964, 7.408], [1.877, 3.981, 9.267], [1.877, 9.288, 9.267], [5.63, 3.981, 9.267], [5.63, 9.288, 9.267], [1.877, 1.327, 9.267], [1.877, 6.635, 9.267], [5.63, 1.327, 9.267], [5.63, 6.635, 9.267], [0.0, 0.0, 9.267], [0.0, 5.308, 9.267], [3.753, 0.0, 9.267], [3.753, 5.308, 9.267], [0.007, 1.292, 11.152], [0.004, 6.641, 11.115], [3.73, 1.295, 11.162], [3.763, 6.622, 11.129], [-0.009, 3.987, 11.13], [0.023, 9.313, 11.16], [3.75, 3.969, 11.121], [3.743, 9.312, 11.134], [1.858, 2.662, 11.157], [1.892, 7.947, 11.152], [5.623, 2.606, 11.188], [5.637, 8.0, 11.175], [1.847, 4.038, 12.954], [1.882, 9.229, 12.978], [5.653, 4.024, 12.875], [5.618, 9.328, 12.98], [1.868, 1.352, 12.967], [1.91, 6.562, 12.931], [5.633, 1.267, 12.997], [5.612, 6.582, 12.86], [0.05, -0.001, 13.068], [-0.016, 5.343, 12.977], [3.699, -0.032, 13.045], [3.773, 5.269, 12.986], [2.505, 2.822, 14.999], [7.228, 1.872, 14.961], [4.559, 0.972, 15.32], [3.217, 5.851, 15.427], [0.441, 4.634, 15.397], [5.158, 3.836, 15.24], [3.95, 8.597, 14.864], [1.146, 7.64, 14.998], [5.996, 6.668, 15.252], [1.85, 10.523, 15.264], [6.618, 9.517, 15.3], [4.142, 2.528, 17.646], [1.44, 1.575, 17.56], [6.232, 0.598, 17.636], [4.879, 5.428, 17.69], [2.116, 4.43, 17.667], [6.862, 3.419, 17.651], [5.508, 8.306, 17.614], [2.801, 7.414, 17.652], [7.618, 6.416, 17.622], [3.492, 10.243, 17.608], [0.752, 9.284, 17.622], [5.83, 2.203, 20.017], [3.101, 1.238, 20.017], [0.371, 0.273, 20.017], [6.513, 5.098, 20.017], [3.783, 4.133, 20.017], [1.054, 3.168, 20.017], [7.195, 7.994, 20.017], [4.466, 7.029, 20.017], [1.736, 6.064, 20.017], [5.148, 9.924, 20.017], [2.418, 8.959, 20.017], [2.646, 2.847, 22.384], [7.423, 1.882, 22.384], [4.693, 0.917, 22.384], [3.328, 5.742, 22.384], [0.599, 4.777, 22.384], [5.376, 3.812, 22.384], [4.011, 8.637, 22.384], [1.281, 7.672, 22.384], [6.058, 6.707, 22.384], [1.964, 10.567, 22.384], [6.74, 9.602, 22.384]]}, "work_of_adhesion_is_capped": "The calculated work to part is larger than the metal's own work of cohesion, so the work of adhesion is the latter. The work to part is the interface's, and a margin of under about 0.1 J/m² doesn't settle which would break first.", "run_times": ["search of a film's placings with PET-MAD (104 atoms): 129 s on 16 vCPUs (AMD EPYC).", "r²SCAN+rVV10 relaxation of a slab, 5 runs (44 to 104 atoms): 48 to 418 s each on 16 vCPUs (AMD EPYC, Intel Xeon)."]}